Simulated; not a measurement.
{"formula": "Ca3Pd3Zn", "space_group": "Cmcm", "property": "electric field gradients and quadrupole couplings", "method": {"name": "r²SCAN", "program": "our DFT code", "known_error": "In our tests on 74 crystals, 83 quadrupole couplings of various elements lay typically 10% from the measured ones, and within 25% four times in five, though small ones can be far off."}, "notes": ["The gradients are for atoms at rest. Vzz is the tensor's principal value of largest size. A coupling is the size of eQVzz/h, for the isotope's tabulated quadrupole moment Q (Stone, IAEA, INDC(NDS)-0833, 2021). A site's number counts its element's sites in the structure's order."], "caution": "Some of these results are doubtful; see the notes after them.", "values": {"sites": {"Ca1": {"Vzz_1e21_V_per_m2": -0.61, "asymmetry": 0.3, "isotope": "43Ca", "quadrupole_coupling_size_MHz": 0.597, "highest_NQR_line_MHz": 0.127}, "Ca2": {"Vzz_1e21_V_per_m2": 2.25, "asymmetry": 0.63, "isotope": "43Ca", "quadrupole_coupling_size_MHz": 2.22, "highest_NQR_line_MHz": 0.457}, "Pd1": {"Vzz_1e21_V_per_m2": -9.64, "asymmetry": 0.85, "isotope": "105Pd", "quadrupole_coupling_size_MHz": 154, "highest_NQR_line_MHz": 41.7}, "Pd2": {"Vzz_1e21_V_per_m2": -10.3, "asymmetry": 0.96, "isotope": "105Pd", "quadrupole_coupling_size_MHz": 165, "highest_NQR_line_MHz": 43.9}, "Zn": {"Vzz_1e21_V_per_m2": 8.39, "asymmetry": 0.56, "Vzz_axis": "at 90° to its shortest bond (to Pd)", "isotope": "67Zn", "quadrupole_coupling_size_MHz": 24.8, "highest_NQR_line_MHz": 7.04}}}, "structure": {"cell": {"a": 4.212, "b": 10.523, "c": 13.888}, "sites": [["Ca", "4c", 0, 0.0126, 0.25], ["Ca", "8f", 0, 0.2916, 0.1042], ["Pd", "4c", 0, 0.7202, 0.25], ["Pd", "8f", 0, 0.4218, 0.586], ["Zn", "4a", 0, 0, 0]], "relaxed_in": "r²SCAN", "starting_structure": "a calculated one from the Alexandria database"}, "ground_state": {"method": "r²SCAN", "program": "our DFT code", "energy_above_hull_meV_per_atom": 2, "magnetic_order": "none"}, "notes_on_the_results": {"notes": ["The gradient at Pd1 and Pd2 is what is left of large parts that cancel. In our repeats of gradients over 0.3 × 10²¹ V/m² that passed our other checks, our DFT code's and VASP's sizes differed by over a quarter at 3 of 36 sites of Pd and 12 of 55 of Pt.", "At Ca1, Ca2, Pd1 and Pd2, a coarser mesh of k-points may change the gradient by up to a quarter, or by 0.04 × 10²¹ V/m² where it is small.", "Where the asymmetry is near 1, Vzz's sign and axis say little."]}, "run_times": {"this_property": ["Our DFT code, r²SCAN single point with electric field gradients, 2 runs (14 atoms): 12 s (288 k-points) and 27 s (648 k-points) on 16 vCPUs (AMD EPYC)."]}}